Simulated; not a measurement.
{"formula": "BaWN3", "space_group": "P1", "property": "spin–orbit splittings at the band edges", "method": {"name": "r²SCAN with spin–orbit coupling", "program": "dft", "known_error": "In our tests on 11 semiconductors with no atom heavier than tellurium, r²SCAN's split-off energies were typically 5% under the measured ones (in Carrier and Wei, arXiv:cond-mat/0403409), while its gaps are usually too narrow, and its spin splittings have had only one test against measurement (Sakano et al., arXiv:1205.3005)."}, "notes": ["The bands, and so the gap, were made self-consistent with spin–orbit coupling, with no atom moved.", "Coordinates of k are in the reciprocal axes of the conventional cell.", "The remaining notes are on the crystal's structure and ground state.", "The gap in r²SCAN is typically 20 to 30% too narrow, by our tests.", "With spin–orbit coupling a gap in r²SCAN is usually too narrow, so it needn't be nearer the real one than the gap without."], "caution": "The crystal's structure or ground state is in some doubt; see the notes after the results.", "structure": {"cell": {"a": 5.654, "b": 6.469, "c": 6.652, "alpha": 61.06, "beta": 67.77, "gamma": 68.44}, "sites": [["Ba", "1a", 0, 0, 0], ["Ba", "1a", 0.3891, 0.6183, 0.5588], ["W", "1a", 0.3105, 0.2619, 0.2344], ["W", "1a", 0.7438, 0.0398, 0.5669], ["N", "1a", 0.0732, 0.098, 0.5161], ["N", "1a", 0.1754, 0.5461, 0.0348], ["N", "1a", 0.4619, 0.0434, 0.0788], ["N", "1a", 0.5478, 0.0792, 0.8487], ["N", "1a", 0.5794, 0.2886, 0.3204], ["N", "1a", 0.8224, 0.7574, 0.5423]], "relaxed_in": "r²SCAN", "starting_structure": "a calculated one from the Alexandria database"}, "values": {"r²SCAN_gap_without_the_coupling_eV": 1.74, "r²SCAN_gap_with_the_coupling_eV": 1.59, "valence_top_at": "near k = (0.42, 0.13, −0.12)", "conduction_bottom_at": "near k = (0.13, 0.5, 0.42)", "valence_spin_splitting_meV": 35, "conduction_spin_splitting_meV": 270}, "ground_state": {"method": "r²SCAN", "program": "dft", "energy_above_hull_meV_per_atom": 85, "magnetic_order": "none"}, "notes_on_the_results": {"notes": ["Without the coupling, neither edge is a threefold level that lies clear of the other bands, so no split-off energy is given.", "Spins at the valence edge: the band's two branches lie 35 meV apart, with their spins roughly along [1 −3 0]. The edge is a valley away from the k-points at which time reversal makes them meet, so it has no linear coefficient. Of such points the band comes nearest to the edge at the zone-boundary point k = (0.5, 0, 0), 8.0 meV lower, near which its branches part by 2αk, with α of 0.11 eV Å roughly along [2 −1 3], under 0.05 roughly along [3 −2 −2], and next to nothing at right angles to both.", "Spins at the conduction edge: the band's two branches lie 275 meV apart. The edge lies 0.198 Å⁻¹ from the zone-boundary point k = (0, 0.5, 0.5), where time reversal makes them meet, and 254 meV lower than the band there. The mean of the two branches is lower at the edge too, and without the coupling the edge already lies 0.22 Å⁻¹ from that point. So it has been moved by something besides the splitting, and no linear coefficient describes it. Close to that point the band's branches part by 2αk, with α of 1.82 eV Å roughly along [1 0 −1] and next to nothing across it, which doesn't count as the edge's.", "The remaining notes are on the crystal's structure and ground state.", "Another structure of this formula, one from the Materials Project in space group P2_1/c, lies 48 meV per atom below the crystal."]}, "run_times": {"this_property": ["r²SCAN+SOC single point with band energies (10 atoms, 48 k-points, with a search for the band edges over many further k-points): 40 s on 16 vCPUs (Intel Xeon)."]}}